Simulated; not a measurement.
{"material": "amorphous Dy₀.₇Ge₀.₃O₁.₆₅ on 4H-SiC", "family": "amorphous insulators on GaN and silicon carbide", "design": {"channel": "4H-SiC", "host": "Dy", "guest": "Ge", "share": 0.3, "nitrogen": 0}, "what": "one cell of amorphous Dy₀.₇Ge₀.₃O₁.₆₅", "formula": "Dy28Ge12O66", "method": "Quenched from the melt with the learned potential PET-MAD, which also gave the vibrations, and relaxed with its cell in r²SCAN (our DFT code). The gap with vibrations is from one snapshot, so its difference from the gap at rest is noisy. A gap is at Γ. It passes over one filled level for every 20 anions, and up to as many empty ones that are spread over fewer than ten atoms. The optical permittivity is from r²SCAN in VASP.", "check_against_measurements": {"summary": "Barriers for holes were compared with 18 photoemission values from three groups, mostly of simple oxides on GaN. A change of insulator within one group's values was 0.63 eV off, against 1.03 eV for predicting no change, but among the metal oxides alone it was hardly better than predicting no change. Barriers for electrons failed the same check (1.6 eV off, no better than no change), and oxynitrides, the interface's own dipole and the other properties are unchecked.", "properties": {"barrier for holes": {"bar": "missed, with an error in a change of 0.63 eV, where 0.5 was allowed and predicting no change gives 1.03", "least_change_taken_as_resolved": "0.65 eV"}}, "failed": {"barrier for electrons": "an error in a change of 1.63 eV, against a bar of 0.50 and 1.60 for predicting no change"}}, "known_limit": "Against 12 measured cases on GaN and SiC, ten of this method's conduction edges were within about 0.8 eV, as often high as low. MgO's was about 3 eV too low, and that of an oxide of Al and Ti 1.5 eV too high. So a change in the barrier for electrons between insulators was no better than predicting none. Where our DFT code holds a lanthanide's 4f shell in the core, it uses pslibrary's PAW files with an added f projector. That projector was set by agreement with VASP, so a repeat in VASP isn't wholly independent.", "caveats": ["The learned potential treated Dy as Y. DFT has Dy with its 4f shell in the core, so the edges leave out any 4f levels.", "By our own rule, a cell is partly crystallised if its cations' strongest Bragg peak is over half a perfect crystal's. Glassy ones have 0.15 to 0.4 of it, and some lie between.", "The hybrid's gaps of these glasses can miss those of real films by about 2 eV either way. Silica's is 9.9 eV against a measured 8.9 (Afanas'ev and Stesmans, 2000), and MgO's barriers on GaN are 2.3 eV for holes and 0.1 for electrons, against a measured 1.2 and 2.8 (Supardan and colleagues, 2019)."], "quench_ps": 14.1, "partly_crystallised": false, "density_g_cm3": 6.534, "optical_permittivity_zz": 3.326, "gap_ev": {"r2scan": 3.663, "hse06": 4.686, "dielectric_dependent_pbe0": 5.889, "dielectric_dependent_pbe0_with_vibrations": 5.781}, "cations": {"Dy": {"anions_around": 6.357, "median_bond_angstrom": 2.299}, "Ge": {"anions_around": 4.083, "median_bond_angstrom": 1.759}}, "largest_force_left_ev_angstrom": 0.032, "structure_from_learned_potential": {"lattice_angstrom": [[11.864, 0.0, 0.0], [0.0, 11.864, 0.0], [0.0, 0.0, 11.864]], "sites_fractional": [["O", 0.804, 0.0236, 0.9449], ["Ge", 0.565, 0.262, 0.0117], ["O", 0.8482, 0.7642, 0.8616], ["O", 0.866, 0.7437, 0.5838], ["Dy", 0.1335, 0.1864, 0.4315], ["Dy", 0.5549, 0.1435, 0.7359], ["Dy", 0.4958, 0.5194, 0.6881], ["Dy", 0.0583, 0.2907, 0.9046], ["Dy", 0.2023, 0.5546, 0.8375], ["Dy", 0.9525, 0.9757, 0.3938], ["O", 0.9079, 0.9315, 0.1885], ["O", 0.6273, 0.3967, 0.4742], ["O", 0.9744, 0.5508, 0.503], ["O", 0.7666, 0.1832, 0.7244], ["O", 0.6383, 0.2042, 0.8975], ["O", 0.5066, 0.6119, 0.1622], ["O", 0.2922, 0.5326, 0.0035], ["Dy", 0.9835, 0.8003, 0.7246], ["O", 0.0318, 0.1838, 0.7421], ["O", 0.4165, 0.5079, 0.4937], ["O", 0.6558, 0.9667, 0.1793], ["O", 0.1336, 0.9991, 0.3777], ["O", 0.8275, 0.5178, 0.0939], ["Dy", 0.5542, 0.7843, 0.1668], ["O", 0.7348, 0.7557, 0.2122], ["O", 0.8248, 0.2764, 0.1395], ["O", 0.5459, 0.7068, 0.3779], ["O", 0.7567, 0.148, 0.3491], ["O", 0.458, 0.0832, 0.901], ["O", 0.1939, 0.84, 0.722], ["O", 0.94, 0.7638, 0.3641], ["O", 0.5141, 0.5994, 0.8514], ["Dy", 0.5509, 0.5226, 0.3264], ["Ge", 0.8564, 0.2284, 0.2763], ["Ge", 0.3168, 0.4239, 0.4141], ["Ge", 0.4667, 0.8268, 0.4185], ["O", 0.1535, 0.3913, 0.7598], ["O", 0.9352, 0.1248, 0.5214], ["O", 0.4644, 0.9035, 0.2933], ["Ge", 0.1911, 0.8514, 0.8701], ["O", 0.9719, 0.7046, 0.0639], ["Dy", 0.0325, 0.4375, 0.3762], ["Ge", 0.7855, 0.0529, 0.7985], ["O", 0.6027, 0.8212, 0.9925], ["O", 0.2078, 0.2384, 0.2713], ["O", 0.2793, 0.9441, 0.9403], ["O", 0.294, 0.3016, 0.4936], ["Dy", 0.1955, 0.9156, 0.5411], ["Dy", 0.9114, 0.5737, 0.9154], ["O", 0.0439, 0.5517, 0.2361], ["Ge", 0.3173, 0.0897, 0.9444], ["Dy", 0.4851, 0.2682, 0.5119], ["Dy", 0.266, 0.6362, 0.5404], ["O", 0.8971, 0.9886, 0.7273], ["O", 0.0435, 0.1784, 0.0387], ["Dy", 0.1415, 0.6017, 0.0874], ["Ge", 0.0032, 0.074, 0.6467], ["O", 0.4678, 0.1696, 0.3572], ["Dy", 0.7801, 0.2347, 0.5265], ["O", 0.0689, 0.3326, 0.5256], ["O", 0.1943, 0.7212, 0.9368], ["Dy", 0.5984, 0.0475, 0.3704], ["Ge", 0.9734, 0.6968, 0.4902], ["O", 0.401, 0.1796, 0.6524], ["O", 0.9121, 0.3892, 0.8313], ["O", 0.2055, 0.5175, 0.4081], ["Dy", 0.3907, 0.2341, 0.2042], ["Dy", 0.1265, 0.1087, 0.1677], ["O", 0.8723, 0.3409, 0.3707], ["O", 0.027, 0.6099, 0.7579], ["Dy", 0.2298, 0.2369, 0.6886], ["O", 0.5645, 0.3514, 0.7106], ["O", 0.7632, 0.9166, 0.382], ["Dy", 0.9955, 0.4385, 0.666], ["Dy", 0.7303, 0.3662, 0.8113], ["Ge", 0.773, 0.898, 0.2337], ["Dy", 0.6636, 0.714, 0.8486], ["Dy", 0.7078, 0.7581, 0.479], ["Dy", 0.6162, 0.0121, 0.9896], ["O", 0.3189, 0.5752, 0.696], ["O", 0.7489, 0.5844, 0.4081], ["O", 0.646, 0.4105, 0.2283], ["O", 0.0502, 0.8973, 0.8838], ["Dy", 0.9158, 0.8743, 0.9954], ["O", 0.0167, 0.9316, 0.5765], ["O", 0.6562, 0.3871, 0.0027], ["Dy", 0.89, 0.6446, 0.2151], ["O", 0.3994, 0.4052, 0.2941], ["O", 0.5613, 0.16, 0.1155], ["O", 0.0712, 0.4867, 0.9717], ["O", 0.5672, 0.8934, 0.5037], ["Dy", 0.4659, 0.5178, 0.012], ["O", 0.9821, 0.1487, 0.2914], ["O", 0.6446, 0.6085, 0.6077], ["O", 0.3003, 0.113, 0.0901], ["O", 0.162, 0.0911, 0.5942], ["Ge", 0.7449, 0.4025, 0.1252], ["O", 0.4377, 0.3317, 0.0322], ["O", 0.619, 0.1461, 0.5409], ["Ge", 0.7195, 0.5003, 0.5288], ["O", 0.1092, 0.7362, 0.5348], ["O", 0.2382, 0.1861, 0.8676], ["O", 0.3397, 0.7975, 0.4858], ["O", 0.8052, 0.4129, 0.6148], ["O", 0.7411, 0.5515, 0.85], ["O", 0.6524, 0.985, 0.7876]]}, "structure_after_r2scan": {"lattice_angstrom": [[12.121, -0.109, 0.152], [-0.109, 11.638, 0.223], [0.152, 0.223, 11.677]], "sites_fractional": [["O", 0.7941, 0.0244, 0.9416], ["Ge", 0.5768, 0.2592, 0.0374], ["O", 0.8548, 0.7687, 0.8624], ["O", 0.8479, 0.7553, 0.5786], ["Dy", 0.102, 0.2073, 0.4237], ["Dy", 0.5463, 0.162, 0.7477], ["Dy", 0.4931, 0.5096, 0.6941], ["Dy", 0.048, 0.2489, 0.9088], ["Dy", 0.2033, 0.5337, 0.8553], ["Dy", 0.9436, 0.9733, 0.4033], ["O", 0.8922, 0.8978, 0.1659], ["O", 0.6394, 0.39, 0.4939], ["O", 0.9594, 0.555, 0.5099], ["O", 0.7602, 0.1893, 0.7254], ["O", 0.6406, 0.1999, 0.9183], ["O", 0.5378, 0.5839, 0.1611], ["O", 0.2972, 0.5339, 0.0177], ["Dy", 0.9708, 0.7927, 0.7195], ["O", 0.0235, 0.1756, 0.7454], ["O", 0.4382, 0.4691, 0.5054], ["O", 0.6473, 0.9579, 0.1734], ["O", 0.1234, 0.9976, 0.3625], ["O", 0.8308, 0.5453, 0.1027], ["Dy", 0.5612, 0.7627, 0.1577], ["O", 0.7226, 0.7522, 0.253], ["O", 0.852, 0.2977, 0.1333], ["O", 0.5292, 0.6888, 0.3893], ["O", 0.7583, 0.1847, 0.3493], ["O", 0.4548, 0.0877, 0.9082], ["O", 0.2338, 0.8254, 0.6923], ["O", 0.9333, 0.7802, 0.365], ["O", 0.5233, 0.5928, 0.8533], ["Dy", 0.5639, 0.5096, 0.336], ["Ge", 0.8747, 0.235, 0.2703], ["Ge", 0.323, 0.4341, 0.4227], ["Ge", 0.4463, 0.8145, 0.383], ["O", 0.1384, 0.376, 0.7832], ["O", 0.9296, 0.1311, 0.5209], ["O", 0.4181, 0.8393, 0.2399], ["Ge", 0.2036, 0.8457, 0.8391], ["O", 0.9967, 0.7318, 0.0477], ["Dy", 0.0563, 0.4736, 0.3864], ["Ge", 0.7741, 0.0524, 0.7937], ["O", 0.6073, 0.8097, 0.983], ["O", 0.1898, 0.2298, 0.256], ["O", 0.2844, 0.9371, 0.9178], ["O", 0.2799, 0.2974, 0.4768], ["Dy", 0.1926, 0.9286, 0.5233], ["Dy", 0.9228, 0.5848, 0.9266], ["O", 0.0511, 0.5967, 0.2476], ["Ge", 0.3125, 0.0841, 0.9406], ["Dy", 0.4742, 0.2649, 0.5044], ["Dy", 0.248, 0.6637, 0.5774], ["O", 0.8857, 0.9869, 0.7266], ["O", 0.0379, 0.0829, 0.0202], ["Dy", 0.1524, 0.6287, 0.0887], ["Ge", 0.997, 0.0724, 0.6452], ["O", 0.4494, 0.1607, 0.3567], ["Dy", 0.7648, 0.2411, 0.5343], ["O", 0.0819, 0.3498, 0.545], ["O", 0.2036, 0.7161, 0.9154], ["Dy", 0.6034, 0.0749, 0.3395], ["Ge", 0.9565, 0.7032, 0.4912], ["O", 0.3952, 0.2036, 0.6609], ["O", 0.9161, 0.3737, 0.8537], ["O", 0.2267, 0.5423, 0.4278], ["Dy", 0.37, 0.2344, 0.2081], ["Dy", 0.1286, 0.0763, 0.1777], ["O", 0.95, 0.3275, 0.3551], ["O", 0.0331, 0.6074, 0.758], ["Dy", 0.2189, 0.2488, 0.6763], ["O", 0.5725, 0.3525, 0.739], ["O", 0.7637, 0.9423, 0.3746], ["Dy", 0.9913, 0.4364, 0.6831], ["Dy", 0.737, 0.3658, 0.8286], ["Ge", 0.764, 0.8989, 0.2316], ["Dy", 0.6745, 0.705, 0.8378], ["Dy", 0.6913, 0.7638, 0.4572], ["Dy", 0.6084, 0.0012, 0.9841], ["O", 0.3163, 0.5516, 0.702], ["O", 0.7428, 0.5874, 0.4201], ["O", 0.6835, 0.4025, 0.258], ["O", 0.0685, 0.8983, 0.836], ["Dy", 0.9441, 0.9178, 0.9765], ["O", 0.0182, 0.9346, 0.5799], ["O", 0.6646, 0.3886, 0.0231], ["Dy", 0.9044, 0.687, 0.2016], ["O", 0.3987, 0.409, 0.2948], ["O", 0.5635, 0.1579, 0.1487], ["O", 0.0734, 0.5046, 0.9931], ["O", 0.5516, 0.9052, 0.4315], ["Dy", 0.4673, 0.511, 0.0147], ["O", 0.9667, 0.1201, 0.272], ["O", 0.6426, 0.6123, 0.6246], ["O", 0.2938, 0.1019, 0.0896], ["O", 0.1511, 0.1021, 0.5821], ["Ge", 0.7599, 0.4176, 0.1349], ["O", 0.4473, 0.3228, 0.0415], ["O", 0.61, 0.1499, 0.5392], ["Ge", 0.7191, 0.5058, 0.5482], ["O", 0.0903, 0.7428, 0.5344], ["O", 0.2307, 0.1806, 0.8653], ["O", 0.33, 0.804, 0.4744], ["O", 0.8057, 0.4167, 0.6318], ["O", 0.7576, 0.5495, 0.8578], ["O", 0.641, 0.9907, 0.7861]]}, "run_times": ["r²SCAN and HSE06 on the channel's crystal in our DFT code (8 atoms): 8 s on 16 vCPUs (Intel Xeon).", "melt, quench and vibrations of the glass with PET-MAD, 6 runs (106 atoms): 1,355 to 1,672 s each on 4 vCPUs (Intel Xeon).", "r²SCAN relaxation of the glass in our DFT code, 6 runs (106 atoms): 428 to 1,085 s each on 16 vCPUs (Intel Xeon).", "levels of the glass in our DFT code, once with HSE06 and twice with dielectric-dependent PBE0, 6 runs (106 atoms): 385 to 547 s each on 16 vCPUs (Intel Xeon).", "melt and quench of the insulator on the channel with PET-MAD, 10 runs (278 atoms): 793 to 1,710 s each on 16 vCPUs (AMD EPYC, Intel Xeon).", "r²SCAN relaxation of the stack in our DFT code, 10 runs (374 atoms): 296 to 803 s each on 16 vCPUs (Intel Xeon)."]}